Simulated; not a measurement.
{"formula": "Mo2Fe", "space_group": "I4/mcm", "property": "magnetic ordering temperature, exchange couplings and magnons", "method": {"name": "r²SCAN linear response, with a classical Monte Carlo", "program": "The DFT code and UppASD 6.0.2"}, "notes": ["The spins are turned slightly, with all the electrons free to relax, and the energy is mapped on E = −Σ J e·e over pairs of unit vectors, so a positive J favours parallel spins.", "The Curie–Weiss temperature is much rougher than an ordering temperature, and can have the wrong sign where couplings compete.", "A coupling's neighbours are the number of such pairs that an atom of its first site has, on average.", "The remaining notes are on the crystal's structure and ground state.", "r²SCAN puts the magnetic metals Cr, Fe and Co too low in energy beside many of their compounds, so one that has been made can seem unstable, most of all where that element is among its competing phases.", "r²SCAN can give a metal moments that are too large, or that the real one lacks, and can choose the wrong order."], "caution": "Some of these results are doubtful; see the notes after them.", "structure": {"cell": {"a": 5.898, "c": 4.866}, "sites": [["Mo", "8h", 0.1573, 0.6573, 0], ["Fe", "4a", 0, 0, 0.25]], "relaxed_in": "r²SCAN", "starting_structure": "a calculated one from the Alexandria database"}, "values": {"neel_temperature_K": 203, "mean_field_temperature_K": 251, "curie_weiss_temperature_K": 93, "model_keeps_the_order": true, "magnon_bandwidth_meV": 279, "fastest_magnon_speed_km_per_s": 47, "slowest_magnon_speed_km_per_s": 33, "mean_spins_with_what_they_induce_μB": {"Fe": 0.85}, "chief_couplings": [{"pair": "Fe–Fe", "distance_Å": 2.43, "neighbours": 2, "spins": "opposed", "J_meV": -2.7}, {"pair": "Fe–Fe", "distance_Å": 4.17, "neighbours": 4, "spins": "parallel", "J_meV": 1.9}, {"pair": "Fe–Fe", "distance_Å": 4.83, "neighbours": 8, "spins": "opposed", "J_meV": -4.1}, {"pair": "Fe–Fe", "distance_Å": 4.87, "neighbours": 2, "spins": "parallel", "J_meV": 10.7}, {"pair": "Fe–Fe", "distance_Å": 7.3, "neighbours": 2, "spins": "opposed", "J_meV": 2.8}, {"pair": "Fe–Fe", "distance_Å": 8.41, "neighbours": 8, "spins": "opposed", "J_meV": 1.3}, {"pair": "Fe–Fe", "distance_Å": 9.73, "neighbours": 2, "spins": "parallel", "J_meV": 3.3}]}, "ground_state": {"method": "r²SCAN", "program": "dft", "energy_above_hull_meV_per_atom": 265, "magnetic_order": "antiferromagnetic"}, "notes_on_the_results": {"notes": ["In this calculation it is a metal.", "All of one atom's couplings add up to: Fe +64.8 meV. In such a sum each counts as positive where it favours this order. The model fades them out between 12 and 24 Å, and each sum is of the faded ones, though the chief couplings are given whole. In the model, parallel spins lie 20 meV per spin above this order, with the structure held.", "In the model this order is stable against every small turn, so no spiral, canting or other order lies lower.", "Moments this small change their size as they turn, which the model leaves out, so the temperatures may be wrong by a factor of two or more. Couplings that oppose this order cancel 42% of those that favour it. The Monte Carlo's figure is sensitive to errors in that share.", "The magnons are from linear spin-wave theory without anisotropy. The higher magnons would be broadened by the electrons' spin flips. The model holds these small moments at a fixed size, so its magnons may be far off.", "The response is on a k-mesh of 500 points, with a smearing of 0.1 eV.", "A metal's distant couplings converge slowly. In our test on 142 metals of up to 16 atoms, by the force theorem, a k-mesh 1.5 times as fine, with the couplings faded out by 36 Å, changed the mean-field temperature by a median 1%. It changed those stiffnesses and magnon speeds that we would give as values by a median 3%, and one in ten by over 14%, and it reversed the order's stability against small turns in 9 of the metals.", "The remaining notes are on the crystal's structure and ground state.", "Another structure of this formula, one built by analogy with a form of Mo₂Ru, in space group P4_2/mnm, lies 170 meV per atom below the crystal."]}, "run_times": {"this_property": ["r²SCAN single point (12 atoms, 96 k-points, spin-polarised, light settings): 19 s on 4 vCPUs (Intel Xeon).", "r²SCAN single point with exchange couplings (12 atoms, 500 k-points, spin-polarised): 13 min on 8 vCPUs (Intel Xeon).", "UppASD, classical Heisenberg Monte Carlo temperature scan with the model's ground state and spin waves (4 spins and 2,716 couplings per cell, supercells of some thousands of spins): 4.7 min on 4 vCPUs (AMD EPYC).", "Together these used 2.0 vCPU-hours."]}}